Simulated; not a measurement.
{"step": "CCHOH* → CCHO* + H*", "face": "Ru(0001)", "about": "Part of a network of reactions for the thermal atomic layer deposition of Ru on itself. The slab was cut from the crystal at rev-vdW-DF2's lattice (a = 2.711, c = 4.276 Å), and is 6.4 Å thick, with its lowest 50% of atoms held. In rev-vdW-DF2's tests of this slab with Cl, CO and an adatom, a finer k-mesh than the energies' moved an energy of adsorption by up to 0.01 eV (0.5%), a wider cell (where the site was the same) by 0.01 eV (0.6%), and more held layers by 0.07 eV (3.3%), where the percentages are of those energies' mean size.", "method": "Plane-wave PAW DFT in our DFT code. rev-vdW-DF2 made the structures and vibrations, from starts that learned potentials proposed, and r²SCAN+rVV10, optB88-vdW and RPBE are single points on those structures. optB88-vdW is close kin to rev-vdW-DF2, so their agreement shows little, and RPBE has no dispersion, so it binds large fragments too weakly. A star marks what is adsorbed. Each fragment is alone in its cell on a clean face, where a film that grows is crowded and rough. Energies are electronic, with no zero-point energy unless they say so. The slab is Ru64, with its lowest 32 atoms held, in a cell of 1.02 nm² by 22.5 Å, with a dipole correction. Its k-mesh is 2×2 shifted for structures and 3×3 shifted for energies, which are extrapolated from a Gaussian smearing of 0.2 eV. Each energy had a search for lower electronic states. rev-vdW-DF2's also tested for a magnet, and the other methods have spin only where it found one. Wavenumbers are with the slab held still, so by the reduced mass the stretch of a bond to one of its atoms is too low, by up to about half where that atom is much the lighter. Reactants and products are each at their lowest found, and apart, from runs that aren't among those timed here. Atoms count as bonded within 1.22 times the sum of their covalent radii plus 0.1 Å, and hollows of different stacking aren't told apart.", "search": "The learned potential PET-MAD began 18 scans and 40 guesses with the bonds half made, and refined the lowest, which it also tried at 24 other places. Another learned potential climbed from 32 copies of the lowest tops. DFT tried 4 of the lowest paths, and a lower one may exist. Moves between sites and conformers are taken to be faster than the step. One calculator jumped between all these structures, which is the likely cause of any warning on its trajectory's energy.", "known_errors": ["Against 15 barriers of small molecules on Ru, Rh, Ir and NiAl, derived from measurements (three are those of functionals that match molecular beams, one of them RPBE), the mean absolute error was 0.41 eV (46% of the mean size) in rev-vdW-DF2, 0.50 (55%) in r²SCAN+rVV10, 0.35 (39%) in optB88-vdW and 0.16 (18%) in RPBE. On average rev-vdW-DF2 put the 7 from the gas 0.56 eV (77%) too low, the 5 splittings on the surface 0.29 eV (31%) too low and the 3 recombinations 0.28 eV (22%) too high. In rev-vdW-DF2, 29 differences between them of over 0.2 eV (0.87 on average) were 58% off, and 86% had the right sign. So rev-vdW-DF2 missed our pass mark (0.2 eV and 25%, with differences under 50% off and 85% right in sign). RPBE met it. Trends between faces are barely tested. No measured case had a halogen, a precursor or a large ligand, or was on Mo or a silicide.", "A random 162 steps were searched again on PET-MAD alone, about three times as hard and from another seed. In rev-vdW-DF2 its top was over 0.1 eV lower (about 14% of a typical barrier) in 24, and that much higher in 11. Only 10 of the lower ones were converged saddles that lead to the products, and those were at most 0.5 eV lower.", "As a test of the program alone, VASP made r²SCAN+rVV10 single points on the same structures for 1099 steps of smaller fragments without spin. Its barriers differed from our DFT code's by a mean 0.004 eV (0.6% of their mean size), and by at most 0.03."], "outcome": "The top is a saddle that was converged on DFT's forces, with a negative curvature along its mode. DFT relaxations from its two sides gave the structures before and after it. Those could stop at 0.05 eV/Å, so either may be a shelf and no true minimum.", "top_above_the_reactants_eV": {"rev-vdW-DF2": 0.72, "r²SCAN+rVV10": 0.81, "optB88-vdW": 0.74, "RPBE": 0.75, "range": "0.09 eV, 12% of their mean size (0.09 eV without RPBE)"}, "reaction_energy_eV": {"rev-vdW-DF2": -0.17, "r²SCAN+rVV10": -0.24, "optB88-vdW": -0.14, "RPBE": 0.04, "range": "0.28 eV, 190% of their mean size (0.10 eV without RPBE)", "signs": "differ, but only by RPBE's"}, "rates": {"about": "By transition-state theory, at kT/h over the highest in free energy of the top and the two sides, with no tunnelling, diffusion or count of equivalent paths. Where two fragments meet, a constant is per site, and is to be multiplied by both coverages. The adsorbate's atoms vibrate harmonically on a rigid slab, with imaginary modes and those under 50 cm⁻¹ raised to that, which understates the entropy of what is loosely bound.", "°C": [200, 300, 400], "forward": {"rev-vdW-DF2_zero_point_change_to_the_top_eV": -0.21, "rev-vdW-DF2_prefactor_over_the_top_at_300_°C_per_s": "1.2e+13", "log10_rate_constant_per_s": {"rev-vdW-DF2": [7.5, 8.6, 9.3], "r²SCAN+rVV10": [6.7, 7.8, 8.7], "optB88-vdW": [7.4, 8.4, 9.2], "RPBE": [7.2, 8.3, 9.1], "range": [0.8, 0.8, 0.6], "range_without_RPBE": [0.8, 0.8, 0.6]}}, "backward": {"rev-vdW-DF2_zero_point_change_to_the_top_eV": -0.05, "rev-vdW-DF2_prefactor_over_the_top_at_300_°C_per_s": "5.0e+13", "log10_rate_constant_per_s": {"rev-vdW-DF2": [4.6, 6.3, 7.4], "r²SCAN+rVV10": [3.0, 4.9, 6.3], "optB88-vdW": [4.8, 6.4, 7.6], "RPBE": [6.6, 7.9, 8.8], "range": [3.6, 3.0, 2.5], "range_without_RPBE": [1.8, 1.5, 1.3]}}}, "in_rev-vdW-DF2": {"apart": {"CCHOH*": "C to 3 Ru; C to 1 Ru", "CCHO*": "C to 3 Ru; C to 1 Ru; O to 1 Ru", "H*": "H to 3 Ru"}, "along_the_path": {"before": {"eV_against_the_top_on_the_structures_mesh": -0.72, "parting_O4–H5_Å": 0.99, "bonded": "C to 3 Ru; C to 1 Ru"}, "top": {"eV_against_the_top_on_the_structures_mesh": 0.0, "parting_O4–H5_Å": 1.46, "bonded": "C to 3 Ru; H to 1 Ru"}, "after": {"eV_against_the_top_on_the_structures_mesh": -0.52, "parting_O4–H5_Å": 2.9, "bonded": "C to 3 Ru; H to 3 Ru"}}, "at_the_top": {"bonds_to_the_slab_Å": {"C1–Ru(s)": [2.01, 2.05, 2.05], "H5–Ru(s)": [1.95]}, "own_bonds_Å": {"C1–C2": 1.43, "C2–H3": 1.1, "C2–O4": 1.26}, "bader_charge_e": -0.55, "bader_charges_e": {"C1": -0.55, "C2": 0.81, "H3": 0.08, "O4": -1.02, "H5": 0.12}, "work_function_eV": {"clean": 5.3, "with_it": 5.24}, "d_band_centre_of_the_bonded_atoms_when_clean_eV": -1.46, "largest_move_of_a_slab_atom_Å": 0.11, "wavenumbers_cm-1": "1158i 44 137 198 310 392 445 578 708 903 1018 1134 1277 1449 2984", "structure_Å": "C1 0.00 0.00 1.26; C2 -0.39 0.37 2.59; H3 0.36 0.65 3.34; O4 -1.61 0.37 2.93; H5 -2.20 0.04 1.63; Ru(s) -1.44 -0.82 0.06; Ru(s) -0.01 1.65 0.04; Ru(s) 1.41 -0.82 0.08"}}, "run_times": ["a search for a fragment's poses with the learned potential PET-MAD (69 atoms): 382 s on 16 vCPUs (AMD EPYC).", "a search for a step's saddles with the learned potential PET-MAD (69 atoms): 531 s on 16 vCPUs (Intel Xeon).", "rev-vdW-DF2 search for a saddle and its ends in our DFT code, with the learned potential PET-MAD choosing the steps, 2 runs (69 atoms): 573 to 1,272 s each on 16 vCPUs (AMD EPYC).", "rev-vdW-DF2 relaxation of a slab in our DFT code (64 atoms): 29 s on 16 vCPUs (AMD EPYC).", "rev-vdW-DF2 single point on a slab in our DFT code, with a search for lower electronic states, 3 runs (64 to 69 atoms): 16 to 316 s each on 16 vCPUs (AMD EPYC).", "r²SCAN+rVV10 single point on a slab in our DFT code, with a search for lower electronic states, 2 runs (64 to 69 atoms): 130 to 186 s each on 16 vCPUs (AMD EPYC).", "optB88-vdW single point on a slab in our DFT code, with a search for lower electronic states, 2 runs (64 to 69 atoms): 32 to 71 s each on 16 vCPUs (AMD EPYC).", "RPBE single point on a slab in our DFT code, with a search for lower electronic states, 2 runs (64 to 69 atoms): 24 to 63 s each on 16 vCPUs (AMD EPYC).", "searches for saddles and their ends with a learned potential, and not DFT (69 atoms): 5 s on one shared H100.", "rev-vdW-DF2 force constants of an adsorbate by finite differences in our DFT code (69 atoms): 606 s on 16 vCPUs (AMD EPYC)."]}